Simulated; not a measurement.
{"material": "amorphous SiO₂/largely crystalline HfO₂ with an oxide layer of 75% Cs and 25% Mg", "family": "dipole layers between amorphous silica and largely crystalline hafnia", "design": {"dopant": "Cs", "codopant": "Mg", "share": 25}, "added_cations_1e14_per_cm2": {"Cs": 5.44, "Mg": 1.81}, "method": "Learned potentials made this structure. NEP89 quenched the two films, and PET-MAD relaxed them, and then, with every mass set to 25 u, melted the middle of the stack at 5000 K, held it at 3200 K for 4.5 ps, cooled it to 1400 K in 9 ps and then to 100 K, and relaxed it. r²SCAN at 500 eV (PAW, Γ point, dipole correction) then relaxed it for up to 12 steps, towards 0.12 eV/Å. Atoms tagged 0 stayed where the potentials put them, and those tagged 2 moved as one body. The undoped stacks' and crystalline oxides' values were calculated beforehand in the DFT code, with the same PAW files. A threshold shift is the vacuum step of a blank, which is the same stack with a layer of HfO₂, less this stack's.", "check_against_measurements": "This method missed its check: for six elements, differences between mean shifts were 0.32 V off, where 0.25 was allowed and predicting no change gives 0.44. That supports a large change's direction, and not its size. The other quantities are unchecked. No measured shift was compared for Cs.", "limits": "There is no silicon channel, gate metal or fixed charge, and the layer was put at the interface by hand. The potentials have no explicit long-range electrostatics. PET-MAD's energies favour large dipoles more than r²SCAN's do, so it probably exaggerates differences between layers. The slab's free faces can set its gap. The melt's height is fixed by an assumed volume for each oxide, which the added thickness mostly repeats.", "note": "This is one small glass. Its step scatters from glass to glass by 0.6 to 1.2 V, depending on the layer, so only the mean of many is a prediction. A state's shares are as the DFT code divides it among the atoms, and another division would give other shares.", "zero_of_the_shifts": "The blank only adds HfO₂ to HfO₂, which should shift nothing, yet its vacuum step lies 0.26 ± 0.05 V from that of the stack with no layer, for an unknown cause. So the zero of these shifts is unsure by about that much, and those from the blank were mostly more negative than the measured ones.", "threshold_shift_of_all_cells_V": {"mean": -1.752, "standard_error": 0.116, "cells": 122, "mean_from_the_stack_with_no_layer": -1.481}, "r2SCAN": {"vacuum_step_hafnia_less_silica_eV": -1.03, "slab_gap_eV": 3.861, "highest_filled_state_shares": {"O": 0.92, "Si": 0.06, "Hf": 0.0, "Mg": 0.0, "Cs": 0.02}, "lowest_empty_state_shares": {"O": 0.4, "Si": 0.0, "Hf": 0.6, "Mg": 0.0, "Cs": 0.0}, "threshold_shift_V": -0.385, "largest_force_left_eV_per_angstrom": 0.116, "dopants": {"Cs": {"effective_coordination_number": 5.54, "oxygen_bond_angstrom": 3.114, "share_of_its_oxygens_on_Si": 0.53, "share_of_its_oxygens_on_Hf": 0.47}, "Mg": {"effective_coordination_number": 4.04, "oxygen_bond_angstrom": 1.971, "share_of_its_oxygens_on_Si": 0.29, "share_of_its_oxygens_on_Hf": 0.71}}, "Si_O_Si_bridges": 46, "oxygens_on_one_Si": 4, "O_O_bonds": 0}, "structure_from_the_learned_potentials": {"cell_angstrom": [10.5, 10.5, 30.0], "elements": "O O O O O Si Si O Si Si Si O Si Si O O O Si O Si Si O O Si Si Si O O O O O Si O O O O O O O O Si O O O Si O O O O O O O O Si O O O Si Si O Si Si Si O Si O Si O O O O O Hf O O O Hf O Hf O O O O O O O Hf O O O Hf Hf O O O O Hf O O O O O O Hf Hf O Hf O Hf O O Hf O O Hf Hf O O Hf O Hf O Hf O Hf O Hf O O Hf O Hf O O Hf O O O O O O O Hf Hf Mg Cs O Cs O O Cs Cs O Mg Cs O Cs", "tags": "1010110000001111001011010011000100110011101000010101110010110100101101102112222212121122122122212121111111122221112221122112111222121212212112111111111111111", "positions_angstrom": [[9.768, 7.22, 10.635], [6.463, 9.793, 5.339], [8.212, 5.812, 12.316], [7.145, 3.904, 5.72], [5.509, 5.386, 12.394], [9.297, 0.724, 9.063], [5.062, 9.721, 6.177], [4.737, 3.018, 6.263], [2.286, 0.317, 6.257], [1.471, 7.931, 7.526], [6.609, 5.971, 8.612], [3.157, 4.156, 7.993], [1.987, 5.526, 11.89], [9.533, 5.78, 11.347], [1.218, 8.115, 9.123], [2.954, 4.427, 12.591], [5.326, 6.929, 8.238], [5.747, 4.28, 6.455], [2.267, 6.929, 12.559], [3.699, 2.698, 7.453], [0.152, 8.56, 10.261], [4.813, 3.115, 11.224], [3.79, 0.089, 5.621], [4.568, 4.051, 12.6], [8.681, 3.822, 6.288], [6.807, 9.943, 8.606], [9.826, 9.861, 9.741], [5.683, 10.31, 12.31], [4.597, 8.189, 6.068], [6.177, 4.528, 8.006], [0.676, 4.201, 8.632], [3.949, 2.162, 10.204], [8.748, 3.639, 7.908], [8.982, 10.395, 5.4], [0.379, 5.228, 12.121], [6.764, 5.988, 10.193], [1.889, 9.407, 6.968], [8.011, 6.479, 7.892], [9.785, 2.111, 9.821], [7.669, 0.8, 9.007], [2.154, 4.231, 9.256], [4.516, 2.015, 8.672], [5.018, 3.378, 13.951], [9.978, 0.842, 7.616], [9.97, 1.032, 6.0], [5.452, 10.163, 7.716], [8.366, 7.775, 5.577], [2.454, 2.862, 10.104], [2.732, 6.909, 7.274], [0.91, 9.038, 11.594], [0.962, 0.732, 5.393], [1.403, 8.838, 14.213], [3.729, 0.696, 10.809], [1.923, 8.518, 12.775], [9.45, 2.54, 5.641], [2.49, 1.681, 7.13], [6.492, 7.814, 12.184], [7.912, 9.303, 5.918], [6.872, 9.348, 11.668], [6.575, 9.211, 10.019], [9.066, 6.73, 6.632], [6.708, 6.279, 11.78], [4.341, 6.862, 6.928], [4.889, 5.607, 6.023], [4.083, 0.07, 12.292], [9.337, 5.275, 5.95], [9.748, 3.619, 9.151], [8.233, 9.954, 12.147], [0.046, 7.358, 6.962], [2.293, 5.475, 10.28], [9.191, 4.585, 10.304], [7.828, 9.237, 7.552], [9.539, 9.375, 23.121], [9.807, 9.474, 20.989], [4.994, 0.668, 16.128], [0.151, 0.625, 22.841], [6.87, 7.624, 24.212], [5.719, 2.375, 24.651], [4.279, 2.373, 23.131], [2.911, 9.366, 24.594], [7.663, 2.059, 16.896], [0.466, 5.875, 24.657], [10.416, 2.591, 16.841], [5.719, 5.878, 24.651], [10.305, 5.928, 21.045], [5.272, 2.341, 21.011], [6.871, 4.125, 24.217], [2.909, 5.869, 24.605], [4.545, 9.34, 21.021], [0.152, 4.123, 22.844], [9.536, 2.375, 23.124], [3.537, 5.516, 19.064], [2.874, 0.623, 22.646], [5.399, 4.123, 22.835], [2.91, 2.365, 24.61], [7.367, 0.886, 19.329], [9.537, 5.875, 23.12], [7.129, 6.004, 20.41], [0.467, 2.372, 24.661], [5.177, 4.417, 18.831], [7.586, 9.491, 17.379], [10.277, 2.348, 21.049], [4.524, 5.828, 21.05], [6.442, 0.603, 17.427], [9.013, 2.403, 18.351], [1.781, 9.443, 20.443], [3.351, 8.852, 19.274], [5.4, 7.621, 22.826], [4.282, 5.871, 23.13], [2.876, 7.611, 22.645], [8.158, 2.378, 24.589], [0.471, 7.762, 20.462], [4.782, 7.4, 18.954], [2.373, 4.093, 19.849], [1.619, 7.62, 24.23], [1.617, 4.12, 24.237], [8.127, 4.125, 22.632], [2.15, 7.122, 19.465], [5.896, 7.414, 20.688], [8.126, 0.629, 22.632], [6.868, 0.625, 24.214], [10.378, 3.962, 18.869], [0.719, 0.65, 20.362], [8.158, 9.375, 24.582], [6.249, 4.158, 20.459], [1.893, 1.528, 19.016], [8.548, 9.485, 19.192], [2.874, 4.112, 22.653], [0.468, 9.372, 24.658], [4.284, 9.371, 23.123], [9.869, 0.553, 18.864], [1.619, 0.621, 24.232], [2.563, 4.994, 17.399], [0.155, 7.625, 22.836], [0.615, 4.153, 20.657], [5.719, 9.375, 24.644], [8.159, 5.879, 24.584], [9.799, 7.936, 18.898], [8.129, 7.623, 22.629], [2.785, 9.372, 17.535], [7.761, 3.51, 19.442], [5.397, 0.625, 22.829], [1.622, 3.183, 17.701], [5.831, 0.469, 20.587], [4.102, 1.996, 14.978], [9.693, 10.433, 15.307], [2.784, 2.253, 16.415], [0.842, 7.097, 16.488], [3.388, 9.119, 12.38], [3.532, 1.021, 13.423], [7.084, 5.185, 16.886], [4.434, 8.403, 15.193], [4.821, 0.25, 18.842], [3.338, 0.722, 17.463], [0.913, 1.675, 12.471], [7.018, 9.096, 20.406], [7.518, 2.279, 12.398]]}, "structure_after_r2SCAN": {"cell_angstrom": [10.5, 10.5, 30.0], "elements": "O O O O O Si Si O Si Si Si O Si Si O O O Si O Si Si O O Si Si Si O O O O O Si O O O O O O O O Si O O O Si O O O O O O O O Si O O O Si Si O Si Si Si O Si O Si O O O O O Hf O O O Hf O Hf O O O O O O O Hf O O O Hf Hf O O O O Hf O O O O O O Hf Hf O Hf O Hf O O Hf O O Hf Hf O O Hf O Hf O Hf O Hf O Hf O O Hf O Hf O O Hf O O O O O O O Hf Hf Mg Cs O Cs O O Cs Cs O Mg Cs O Cs", "tags": "1010110000001111001011010011000100110011101000010101110010110100101101102112222212121122122122212121111111122221112221122112111222121212212112111111111111111", "positions_angstrom": [[9.814, 7.226, 10.658], [6.463, 9.793, 5.339], [8.257, 5.823, 12.316], [7.145, 3.904, 5.72], [5.574, 5.326, 12.426], [9.301, 0.729, 9.071], [5.062, 9.721, 6.177], [4.737, 3.018, 6.263], [2.286, 0.317, 6.257], [1.471, 7.931, 7.526], [6.609, 5.971, 8.612], [3.157, 4.156, 7.993], [2.026, 5.471, 11.867], [9.568, 5.775, 11.34], [1.228, 8.117, 9.119], [3.0, 4.397, 12.585], [5.326, 6.929, 8.238], [5.747, 4.28, 6.455], [2.317, 6.88, 12.506], [3.699, 2.698, 7.453], [0.181, 8.57, 10.271], [4.844, 3.079, 11.211], [3.79, 0.089, 5.621], [4.612, 3.99, 12.583], [8.681, 3.822, 6.288], [6.807, 9.943, 8.606], [9.865, 9.878, 9.753], [5.747, 10.299, 12.296], [4.597, 8.189, 6.068], [6.177, 4.528, 8.006], [0.676, 4.201, 8.632], [3.971, 2.14, 10.2], [8.748, 3.639, 7.908], [8.982, 10.395, 5.4], [0.412, 5.197, 12.104], [6.773, 5.975, 10.191], [1.889, 9.407, 6.968], [8.011, 6.479, 7.892], [9.792, 2.118, 9.814], [7.676, 0.789, 8.998], [2.155, 4.194, 9.253], [4.516, 2.015, 8.672], [5.001, 3.272, 13.93], [9.978, 0.842, 7.616], [9.97, 1.032, 6.0], [5.452, 10.163, 7.716], [8.366, 7.775, 5.577], [2.463, 2.827, 10.102], [2.732, 6.909, 7.274], [0.98, 9.028, 11.588], [0.962, 0.732, 5.393], [1.689, 8.795, 14.168], [3.816, 0.631, 10.7], [2.07, 8.48, 12.688], [9.45, 2.54, 5.641], [2.49, 1.681, 7.13], [6.501, 7.78, 12.17], [7.912, 9.303, 5.918], [6.907, 9.313, 11.64], [6.578, 9.182, 10.001], [9.066, 6.73, 6.632], [6.741, 6.242, 11.779], [4.341, 6.862, 6.928], [4.889, 5.607, 6.023], [4.139, 0.005, 12.18], [9.337, 5.275, 5.95], [9.745, 3.621, 9.151], [8.292, 9.864, 12.106], [0.046, 7.358, 6.962], [2.324, 5.443, 10.261], [9.202, 4.615, 10.28], [7.828, 9.237, 7.552], [9.41, 9.015, 22.83], [9.74, 9.094, 20.712], [5.028, 0.45, 15.875], [0.023, 0.265, 22.551], [6.742, 7.264, 23.921], [5.59, 2.015, 24.36], [4.151, 2.013, 22.841], [2.782, 9.006, 24.303], [7.716, 1.725, 16.691], [0.338, 5.515, 24.366], [10.389, 2.339, 16.672], [5.591, 5.518, 24.36], [10.294, 5.568, 20.776], [5.209, 1.984, 20.733], [6.742, 3.765, 23.926], [2.781, 5.509, 24.314], [4.48, 8.991, 20.739], [0.024, 3.763, 22.554], [9.407, 2.015, 22.833], [3.532, 5.193, 18.758], [2.745, 0.263, 22.355], [5.27, 3.763, 22.544], [2.782, 2.005, 24.319], [7.382, 0.546, 19.108], [9.409, 5.515, 22.829], [7.057, 5.66, 20.191], [0.338, 2.012, 24.37], [5.18, 4.105, 18.545], [7.55, 9.149, 17.131], [10.186, 2.003, 20.747], [4.444, 5.481, 20.766], [6.46, 0.298, 17.183], [8.998, 2.085, 18.204], [1.723, 9.077, 20.165], [3.295, 8.503, 18.996], [5.272, 7.261, 22.535], [4.153, 5.511, 22.84], [2.748, 7.251, 22.355], [8.029, 2.018, 24.298], [0.429, 7.395, 20.171], [4.758, 7.068, 18.673], [2.36, 3.764, 19.544], [1.49, 7.26, 23.94], [1.489, 3.76, 23.946], [7.998, 3.765, 22.341], [2.113, 6.779, 19.169], [5.827, 7.081, 20.442], [7.998, 0.269, 22.341], [6.739, 0.265, 23.924], [10.337, 3.683, 18.678], [0.684, 0.292, 20.139], [8.029, 9.015, 24.291], [6.158, 3.808, 20.218], [1.853, 1.21, 18.846], [8.521, 9.143, 18.935], [2.746, 3.752, 22.362], [0.339, 9.012, 24.367], [4.155, 9.011, 22.832], [9.868, 0.186, 18.604], [1.491, 0.261, 23.942], [2.549, 4.674, 17.11], [0.026, 7.265, 22.546], [0.624, 3.798, 20.438], [5.59, 9.015, 24.354], [8.03, 5.519, 24.293], [9.757, 7.572, 18.597], [8.0, 7.263, 22.339], [2.749, 9.066, 17.27], [7.702, 3.176, 19.245], [5.268, 0.265, 22.539], [1.611, 2.886, 17.526], [5.802, 0.116, 20.324], [4.06, 1.83, 14.839], [10.278, 10.186, 15.566], [2.706, 1.907, 16.229], [0.918, 6.724, 16.082], [3.524, 9.013, 12.191], [3.468, 0.935, 13.26], [7.624, 5.461, 17.277], [4.653, 8.055, 14.962], [4.831, -0.078, 18.57], [3.373, 0.391, 17.204], [0.807, 1.52, 12.387], [6.961, 8.734, 20.112], [7.567, 1.924, 13.52]]}, "run_times": ["melt and quench of 2 cells with the learned potential PET-MAD, 64 runs (157 atoms): 2,923 to 5,324 s each on 4 vCPUs (AMD EPYC, Intel Xeon).", "r²SCAN relaxation, 126 runs (157 atoms): 111 to 1,093 s each on 16 vCPUs (AMD EPYC, Intel Xeon).", "HSE06 single point, 4 runs (157 atoms): 379 to 848 s each on 16 vCPUs (AMD EPYC, Intel Xeon)."]}